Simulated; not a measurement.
{"material": "amorphous SiO₂/largely crystalline HfO₂ with an oxide layer of Sn, at 3.6×10¹⁴ cations/cm²", "family": "thinner and thicker dipole layers between amorphous silica and largely crystalline hafnia", "design": {"dopant": "Sn", "codopant": null, "share": 50, "cations": 4}, "added_cations_1e14_per_cm2": {"Sn": 3.63}, "method": "Learned potentials made this structure. NEP89 quenched the two films, and PET-MAD relaxed them, and then, with every mass set to 25 u, melted the middle of the stack at 5000 K, held it at 3200 K for 4.5 ps, cooled it to 1400 K in 9 ps and then to 100 K, and relaxed it. r²SCAN at 500 eV (PAW, Γ point, dipole correction) then relaxed it for up to 12 steps, towards 0.12 eV/Å. Atoms tagged 0 stayed where the potentials put them, and those tagged 2 moved as one body. The undoped stacks' and crystalline oxides' values were calculated beforehand in the DFT code, with the same PAW files. A threshold shift is the vacuum step of a blank, which is the same stack with a layer of HfO₂, less this stack's. The blank's layer has as many cations as this one. What HSE06 adds to the blank is taken from a blank with eight. No cell was tested for whether bonds still join the silica to the hafnia.", "check_against_measurements": "At this dose the method failed its check. With La, Al and Y, mean shifts from the blank were 0.165 V off, where predicting no shift gives 0.166, though the three came out in the measured order. From the stack with no layer, which wasn't the check's zero, they were 0.05 V off. The measured values were interpolated or scaled from other doses, and the other elements and quantities are unchecked at this one. No measured shift was compared for Sn.", "limits": "There is no silicon channel, gate metal or fixed charge, and the layer was put at the interface by hand. The potentials have no explicit long-range electrostatics. PET-MAD's energies favour large dipoles more than r²SCAN's do, so it probably exaggerates differences between layers. The slab's free faces can set its gap. The melt's height is fixed by an assumed volume for each oxide, which the added thickness mostly repeats.", "note": "This is one small glass. Its step scatters from glass to glass by 0.6 to 1.2 V, depending on the layer, so only the mean of many is a prediction. A state's shares are as the DFT code divides it among the atoms, and another division would give other shares.", "zero_of_the_shifts": "The blank only adds HfO₂ to HfO₂, which should shift nothing, yet its vacuum step lies 0.21 ± 0.05 V from that of the stack with no layer, for an unknown cause. So the zero of these shifts is unsure by about that much, and those from the blank were mostly more negative than the measured ones. This layer's mean shift is negative from the blank and positive from the stack with no layer, so the calculation doesn't show which way it moves a threshold.", "threshold_shift_of_all_cells_V": {"mean": -0.082, "standard_error": 0.066, "cells": 118, "mean_from_the_stack_with_no_layer": 0.111}, "r2SCAN": {"vacuum_step_hafnia_less_silica_eV": -1.793, "slab_gap_eV": 3.119, "highest_filled_state_shares": {"Si": 0.02, "O": 0.95, "Hf": 0.02, "Sn": 0.0}, "lowest_empty_state_shares": {"Si": 0.04, "O": 0.59, "Hf": 0.03, "Sn": 0.34}, "threshold_shift_V": 0.191, "largest_force_left_eV_per_angstrom": 0.09, "dopants": {"Sn": {"effective_coordination_number": 4.55, "oxygen_bond_angstrom": 1.992, "share_of_its_oxygens_on_Si": 0.54, "share_of_its_oxygens_on_Hf": 0.31}}, "Si_O_Si_bridges": 43, "oxygens_on_one_Si": 10, "O_O_bonds": 0}, "structure_from_the_learned_potentials": {"cell_angstrom": [10.5, 10.5, 28.0], "elements": "Si Si O O Si O O Si O Si Si Si O O O O Si Si O O O O Si O O O O O Si O Si O O O O O Si O Si O Si O O O O O O O O O Si O Si Si Si Si O Si O O O O O Si Si O O O O O O Si O O O O O O Hf O O O O O Hf O O Hf O Hf O O Hf O O O Hf Hf O Hf Hf O O Hf O O O O Hf Hf O Hf Hf Hf O O O O Hf O O O O O O O Hf O Hf Hf O O Hf O O O O Hf Hf Hf O Hf O O Sn O O Sn O O Sn O Sn O O O", "tags": "100111101110010111010010101001011010100111000111111010001110000100111010112212212112222221111121121222211212222121211112221111112122212121211122111111111111", "positions_angstrom": [[6.14, 6.531, 12.544], [10.06, 7.42, 6.333], [2.42, 7.739, 7.471], [5.406, 9.721, 9.915], [2.311, 7.918, 13.938], [0.724, 3.691, 9.342], [6.582, 3.74, 10.438], [6.4, 3.985, 6.879], [7.094, 0.59, 11.275], [9.986, 0.712, 13.727], [6.98, 0.543, 12.939], [7.18, 6.887, 6.026], [9.618, 8.591, 7.384], [4.625, 2.494, 11.599], [2.889, 2.609, 8.395], [0.837, 9.404, 10.104], [0.064, 4.02, 10.771], [7.84, 4.367, 9.659], [6.654, 5.325, 5.936], [0.346, 0.478, 15.083], [2.307, 5.9, 5.675], [6.117, 7.909, 5.296], [5.162, 3.953, 11.13], [0.992, 3.598, 6.869], [4.143, 4.465, 9.997], [8.722, 7.001, 5.467], [9.572, 8.0, 11.395], [6.251, 1.048, 8.443], [8.091, 9.01, 7.749], [5.427, 5.081, 12.297], [3.432, 8.661, 8.321], [1.999, 1.153, 10.459], [1.368, 7.863, 15.233], [0.709, 1.144, 8.316], [9.042, 3.509, 10.362], [4.889, 4.062, 7.448], [8.947, 6.5, 11.297], [2.571, 5.163, 8.15], [4.986, 8.916, 5.921], [3.568, 7.99, 9.784], [1.552, 0.128, 9.291], [0.034, 10.34, 12.45], [0.806, 8.001, 5.428], [0.138, 6.085, 7.093], [6.625, 2.439, 6.298], [3.625, 8.866, 14.233], [6.021, 9.807, 13.444], [7.764, 6.414, 12.441], [10.346, 9.423, 17.062], [8.158, 5.958, 9.958], [4.588, 8.688, 10.821], [2.778, 10.134, 8.314], [0.364, 8.977, 11.632], [1.266, 2.675, 8.204], [3.678, 4.028, 8.515], [6.469, 0.862, 6.818], [5.544, 7.584, 11.466], [5.23, 8.726, 14.397], [7.782, 6.076, 17.071], [7.447, 4.266, 8.078], [7.717, 10.283, 6.762], [4.834, 8.659, 7.527], [3.55, 8.438, 5.234], [6.726, 0.1, 9.745], [1.484, 5.181, 6.924], [7.299, 7.582, 7.512], [10.164, 2.305, 13.502], [7.928, 9.618, 9.244], [8.392, 0.35, 13.718], [5.354, 0.035, 5.893], [3.778, 9.663, 11.81], [2.321, 7.546, 5.856], [5.279, 6.137, 17.138], [1.232, 3.507, 11.77], [3.534, 4.311, 22.715], [5.979, 7.805, 22.762], [7.649, 0.86, 19.083], [6.299, 6.054, 20.95], [7.416, 0.806, 21.23], [0.128, 6.023, 17.163], [3.578, 6.05, 20.754], [2.378, 9.679, 17.132], [2.722, 5.817, 16.936], [8.833, 9.553, 20.754], [7.416, 4.305, 21.236], [8.787, 7.806, 22.711], [3.533, 0.806, 22.706], [2.167, 7.803, 21.232], [5.974, 0.801, 22.755], [1.075, 4.198, 17.347], [4.915, 0.729, 18.513], [10.314, 2.622, 16.963], [9.083, 9.532, 18.658], [5.138, 4.097, 15.6], [8.78, 0.808, 22.707], [7.627, 9.573, 17.215], [1.097, 7.871, 17.212], [10.081, 6.053, 22.339], [2.449, 7.696, 18.952], [2.168, 4.305, 21.236], [4.832, 9.551, 22.334], [6.298, 2.556, 20.948], [1.053, 9.554, 20.952], [6.473, 4.448, 17.296], [5.587, 8.884, 15.963], [5.978, 4.3, 22.766], [10.201, 7.798, 18.898], [8.826, 2.559, 20.754], [4.83, 6.052, 22.342], [2.164, 0.805, 21.235], [3.577, 2.561, 20.756], [9.162, 6.053, 18.643], [7.419, 7.803, 21.236], [3.613, 2.454, 18.652], [1.048, 6.053, 20.945], [10.164, 0.813, 18.676], [7.633, 4.332, 19.044], [7.678, 7.771, 19.1], [8.995, 2.548, 18.584], [8.785, 4.311, 22.712], [3.58, 9.551, 20.75], [1.047, 2.554, 20.945], [2.43, 0.802, 19.185], [4.959, 8.042, 18.661], [2.423, 4.299, 19.044], [7.418, 2.567, 17.093], [0.892, 0.744, 16.977], [6.352, 1.938, 13.457], [10.08, 9.553, 22.341], [3.854, 6.06, 18.604], [0.729, 7.801, 22.762], [0.723, 0.805, 22.764], [4.829, 2.554, 22.341], [4.922, 4.064, 18.528], [0.728, 4.301, 22.762], [10.164, 4.243, 18.89], [3.536, 7.804, 22.704], [3.607, 9.596, 18.662], [10.078, 2.554, 22.339], [6.519, 7.753, 17.388], [3.463, 3.787, 13.69], [6.49, 0.752, 17.254], [6.303, 9.552, 20.942], [8.826, 6.056, 20.754], [1.472, 3.084, 13.66], [1.498, 8.254, 12.552], [10.243, 5.515, 11.396], [4.73, 2.411, 14.442], [2.856, 1.411, 13.66], [2.986, 6.452, 13.711], [3.348, 1.043, 11.784], [1.485, 4.283, 15.25], [3.415, 5.204, 15.13], [2.388, 2.416, 17.099], [5.105, 1.259, 15.947], [5.753, 7.193, 13.991]]}, "structure_after_r2SCAN": {"cell_angstrom": [10.5, 10.5, 28.0], "elements": "Si Si O O Si O O Si O Si Si Si O O O O Si Si O O O O Si O O O O O Si O Si O O O O O Si O Si O Si O O O O O O O O O Si O Si Si Si Si O Si O O O O O Si Si O O O O O O Si O O O O O O Hf O O O O O Hf O O Hf O Hf O O Hf O O O Hf Hf O Hf Hf O O Hf O O O O Hf Hf O Hf Hf Hf O O O O Hf O O O O O O O Hf O Hf Hf O O Hf O O O O Hf Hf Hf O Hf O O Sn O O Sn O O Sn O Sn O O O", "tags": "100111101110010111010010101001011010100111000111111010001110000100111010112212212112222221111121121222211212222121211112221111112122212121211122111111111111", "positions_angstrom": [[6.065, 6.492, 12.581], [10.06, 7.42, 6.333], [2.42, 7.739, 7.471], [5.345, 9.696, 9.904], [2.083, 7.744, 13.822], [0.672, 3.689, 9.32], [6.488, 3.622, 10.422], [6.4, 3.985, 6.879], [6.967, 0.543, 11.294], [9.803, 0.488, 13.65], [6.834, 0.455, 12.952], [7.18, 6.887, 6.026], [9.618, 8.591, 7.384], [4.564, 2.435, 11.717], [2.889, 2.609, 8.395], [0.774, 9.353, 10.014], [-0.047, 3.944, 10.737], [7.744, 4.287, 9.669], [6.654, 5.325, 5.936], [0.192, 0.256, 14.977], [2.307, 5.9, 5.675], [6.117, 7.909, 5.296], [5.102, 3.889, 11.166], [0.992, 3.598, 6.869], [4.083, 4.396, 10.034], [8.722, 7.001, 5.467], [9.452, 7.912, 11.253], [6.251, 1.048, 8.443], [8.091, 9.01, 7.749], [5.38, 5.019, 12.331], [3.432, 8.661, 8.321], [1.966, 1.1, 10.436], [1.068, 7.6, 15.056], [0.709, 1.144, 8.316], [8.953, 3.411, 10.311], [4.889, 4.062, 7.448], [8.831, 6.42, 11.308], [2.571, 5.163, 8.15], [4.986, 8.916, 5.921], [3.568, 7.909, 9.739], [1.515, 0.092, 9.255], [-0.119, 10.2, 12.342], [0.806, 8.001, 5.428], [0.138, 6.085, 7.093], [6.625, 2.439, 6.298], [3.348, 8.739, 14.157], [5.754, 9.809, 13.463], [7.693, 6.388, 12.506], [9.987, 9.169, 16.911], [7.989, 5.869, 10.018], [4.564, 8.603, 10.787], [2.778, 10.134, 8.314], [0.248, 8.87, 11.504], [1.266, 2.675, 8.204], [3.678, 4.028, 8.515], [6.469, 0.862, 6.818], [5.529, 7.517, 11.447], [4.945, 8.692, 14.36], [7.367, 5.806, 16.899], [7.447, 4.266, 8.078], [7.717, 10.283, 6.762], [4.834, 8.659, 7.527], [3.55, 8.438, 5.234], [6.675, 0.07, 9.74], [1.484, 5.181, 6.924], [7.299, 7.582, 7.512], [9.913, 2.085, 13.427], [7.886, 9.601, 9.249], [8.225, 0.073, 13.685], [5.354, 0.035, 5.893], [3.693, 9.527, 11.772], [2.321, 7.546, 5.856], [4.875, 5.892, 17.007], [1.032, 3.341, 11.748], [3.055, 4.014, 22.531], [5.5, 7.508, 22.579], [7.188, 0.562, 18.895], [5.82, 5.756, 20.767], [6.937, 0.509, 21.047], [-0.293, 5.742, 16.983], [3.099, 5.753, 20.571], [2.013, 9.353, 16.964], [2.311, 5.616, 16.798], [8.354, 9.256, 20.57], [6.937, 4.008, 21.053], [8.308, 7.509, 22.528], [3.054, 0.509, 22.522], [1.688, 7.506, 21.048], [5.495, 0.504, 22.572], [0.651, 3.921, 17.195], [4.482, 0.445, 18.319], [9.923, 2.318, 16.835], [8.686, 9.256, 18.488], [4.831, 3.968, 15.422], [8.302, 0.511, 22.523], [7.29, 9.282, 17.031], [0.707, 7.583, 17.035], [9.602, 5.756, 22.156], [2.016, 7.414, 18.793], [1.688, 4.008, 21.053], [4.353, 9.254, 22.15], [5.819, 2.259, 20.764], [0.574, 9.257, 20.769], [6.072, 4.178, 17.134], [5.177, 8.882, 15.958], [5.499, 4.004, 22.582], [9.776, 7.51, 18.72], [8.347, 2.262, 20.57], [4.351, 5.755, 22.158], [1.685, 0.508, 21.051], [3.098, 2.264, 20.572], [8.736, 5.772, 18.465], [6.94, 7.506, 21.052], [3.214, 2.175, 18.471], [0.569, 5.756, 20.762], [9.73, 0.536, 18.562], [7.191, 4.058, 18.885], [7.235, 7.481, 18.923], [8.552, 2.255, 18.409], [8.306, 4.014, 22.528], [3.101, 9.254, 20.566], [0.568, 2.257, 20.761], [1.962, 0.515, 18.96], [4.549, 7.765, 18.514], [1.981, 4.016, 18.869], [7.0, 2.281, 16.938], [0.565, 0.471, 16.929], [6.317, 1.868, 13.542], [9.601, 9.256, 22.158], [3.441, 5.793, 18.456], [0.25, 7.504, 22.578], [0.244, 0.508, 22.58], [4.35, 2.257, 22.157], [4.486, 3.79, 18.334], [0.249, 4.004, 22.579], [9.718, 3.965, 18.719], [3.058, 7.507, 22.521], [3.213, 9.305, 18.493], [9.599, 2.257, 22.155], [6.118, 7.497, 17.231], [3.157, 3.631, 13.573], [6.059, 0.437, 17.054], [5.824, 9.255, 20.759], [8.348, 5.759, 20.57], [1.239, 2.791, 13.589], [1.356, 8.099, 12.405], [10.11, 5.418, 11.396], [4.535, 2.31, 14.264], [2.701, 1.215, 13.561], [2.842, 6.316, 13.617], [3.32, 0.909, 11.722], [1.149, 4.06, 15.12], [3.043, 5.008, 15.016], [2.008, 2.169, 16.923], [4.704, 1.161, 15.811], [5.613, 7.201, 13.996]]}, "run_times": ["melt and quench of 2 cells with the learned potential PET-MAD, 64 runs (156 atoms): 2,024 to 5,084 s each on 4 vCPUs (AMD EPYC, Intel Xeon).", "r²SCAN relaxation, 128 runs (156 atoms): 91 to 918 s each on 16 vCPUs (AMD EPYC, Intel Xeon).", "HSE06 single point, 4 runs (156 atoms): 401 to 711 s each on 16 vCPUs (AMD EPYC, Intel Xeon)."]}